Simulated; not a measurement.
{"formula": "ScAlO3", "space_group": "Pnma", "property": "barrier to an ion's migration", "of": {"ion": "Sc", "charge": 3, "mechanism": "interstitial", "path": "the easiest"}, "method": {"name": "a search for hops in the learned potential PET-MAD, which gave no path to be calculated in r²SCAN", "program": "UPET 0.3.1 and ASE 3.30", "known_error": "For insulators' own interstitials we have compared only four barriers with measurements, and plain r²SCAN was 0.2 to 0.4 eV too low for F in three fluorites, and 0.06 for Ag in AgBr."}, "notes": ["The search ran in the learned potential PET-MAD, in a supercell of 80 atoms that repeats every 9.9 Å, with the crystal's lattice held. The interstitial and its saddles were then relaxed again in a cell of 320 atoms (14.4 Å), whose energies are given. The potential has no notion of charge.", "Within one search, any second potential only recalculates the energies, with no atom moved, and its figures aren't given here.", "The remaining notes are on the crystal's structure and ground state.", "The gap in r²SCAN is typically 20 to 30% too narrow, by our tests."], "values": {"barrier_eV": null}, "structure": {"cell": {"a": 5.223, "b": 7.211, "c": 4.929}, "sites": [["Sc", "4c", 0.0695, 0.25, 0.4784], ["Al", "4a", 0, 0, 0], ["O", "4c", 0.4555, 0.25, 0.6208], ["O", "8d", 0.1947, 0.5617, 0.6915]], "relaxed_in": "r²SCAN", "starting_structure": "a measured one from the Crystallography Open Database"}, "ground_state": {"method": "r²SCAN", "program": "dft", "energy_above_hull_meV_per_atom": 15, "magnetic_order": "none"}, "notes_on_the_results": {"notes": ["No barrier is given, since in the learned potential PET-MAD the extra Sc takes a site of Al and pushes that atom out, which would then move on in its place.", "The interstitial can rest in several forms. The lowest turned up only along one of the paths, and is at (0.06, 0.05, 0.96), with 4 O at 1.90 to 2.12 Å, 2 more O at 2.24 to 2.40 Å and 1 Al at 2.44 Å (1 atom of Al has moved 1.9 Å). Form A, which is 1.00 eV higher, is at (0.20, 0.75, 0.37), with 4 O at 1.91 to 2.11 Å, 2 more O at 2.30 Å and 4 Al at 2.65 to 2.86 Å. Form B, which is 1.93 eV higher, is a pair of Sc atoms 2.29 Å apart that share one Sc site.", "Energies are counted from the interstitial's lowest form. The interstitial's lowest hops are one from form A to form A, of 2.86 Å along ⟨201⟩, with its saddle at 1.11 eV (2.77 in the smaller cell); one from form A to form B, in which 2 atoms move together, by 1.74 and 1.19 Å, at 1.44 eV in the smaller cell; one from form A to form B, in which 2 atoms move together, by 2.71 and 1.18 Å, at 2.20 eV (1.61 in the smaller cell); one from form B to form B, in which 3 atoms move together, by 1.38, 1.18 and 1.18 Å, at 2.36 eV (1.62 in the smaller cell); one from form B to form B, in which 3 atoms move, but not in step, by 3.59, 1.18 and 1.18 Å, at 2.48 eV. A saddle that is given only for the smaller cell couldn't be followed into the larger. Of 14 candidate hops, 8 were followed to a saddle.", "As the potential relaxes them, without DFT, the hops that it followed to a saddle cross the crystal along a at 1.11 eV, which fails a check and may be far off. That figure doesn't count as a value. Halfway along, and roughly relaxed by the potential in the smaller cell, one hop whose saddle wasn't reached lies at 1.11 eV. The search broke down there, so that is no result. Its band had its highest image at 53.54 eV when given up, which is no result either. Every barrier, place, length and energy here, but the perfect crystal's, comes from structures that the learned potential relaxed and DFT didn't."]}, "run_times": {"this_property": ["The learned potential PET-MAD, relaxations and nudged elastic bands for an interstitial's hops, then single points of the smaller cell in PET-OMat (81 atoms, at least 8 paths, minima and saddles relaxed again with 321 atoms): 91 min on 16 vCPUs (Intel Xeon)."]}}